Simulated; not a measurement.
{"formula": "BaPd2As2", "space_group": "I4/mmm", "property": "sound speeds, the Debye temperature, and rough estimates of the thermal conductivity", "method": {"name": "Christoffel's equation for sound, starting from the crystal as relaxed in rVV10", "program": "VASP 6.6.1", "in_general": "The elastic constants, from strained cells in the ground state's own method, give the speeds and the Debye temperature. Cahill's model gives the conductivity of a glass, and Slack's formula a rough one for the crystal, with no scattering calculated and the anharmonicity guessed from Poisson's ratio. In our test on 51 measured crystals, with r²SCAN's elastic constants, Slack's was typically off by a factor of 2.6, either way. The ground state's own program gives the stresses. Our own scripts fit the elastic constants to them, and apply the published formulas."}, "structure": {"cell": {"a": 4.583, "c": 10.62}, "sites": [["Ba", "2a", 0, 0, 0], ["Pd", "4d", 0, 0.5, 0.25], ["As", "4e", 0, 0, 0.3693]], "relaxed_in": "rVV10", "starting_structure": "a calculated one from the Materials Project"}, "values": {"longitudinal_sound_speed_of_a_polycrystal_in_km/s": null, "shear_sound_speed_of_a_polycrystal_in_km/s": null, "Debye_mean_of_the_sound_speeds_in_km/s": null, "highest_sound_speed_in_any_direction_in_km/s": null, "lowest_sound_speed_in_any_direction_in_km/s": null, "acoustic_impedance_of_a_polycrystal_in_MRayl": null, "Debye_temperature_from_the_elastic_constants_in_K": null, "least_lattice_thermal_conductivity_at_300_K_by_Cahill's_model_in_W/(m_K)": null, "lattice_thermal_conductivity_at_300_K_by_Slack's_formula_in_W/(m_K)": null}, "notes_on_the_results": {"notes": ["Sound, from the elastic constants by VASP's rVV10: not settled. Two cells with opposite strains lie on average 1.60 meV per atom lower than they would if their stress were linear in the strain, so the stresses give no reliable elastic constants. That happens where a strain of that size tips the atoms towards another arrangement."]}, "run_times": {"this_calculation": ["The learned potential PET-OMat, finite-difference Hessian to precondition DFT's relaxation, 5 runs (5 atoms): 8 to 15 s each on 4 vCPUs, summing to 51 s.", "VASP, rVV10 relaxation in a fixed cell for the elastic constants, 5 runs (5 atoms, 15×15×15 k-mesh): from 7.1 min (2 steps) to 3.2 h (12 steps) on 16 vCPUs, summing to 6.6 h.", "VASP, rVV10 single point for the elastic constants (5 atoms, 15×15×15 k-mesh): 2.7 min on 16 vCPUs (Intel Xeon).", "Together these used 106 vCPU-hours."]}}